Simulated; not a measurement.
{"formula": "Au3Ge2Bi2", "space_group": "C2/m", "property": "Mössbauer parameters", "of": {"nucleus": "197Au"}, "method": {"name": "r²SCAN+rVV10", "program": "dft", "known_error": "Those of linear gold(I) were 11 to 38% too small, and those of square-planar gold(III) up to 1.9 mm/s off, most of all where the measured one is near zero."}, "notes": ["Spin–orbit coupling is left out, which can move the gradients at and beside Au and Bi. In our tests it moved some heavy elements' by next to nothing, and Bi's in Bi₂Se₃ by over half.", "The line was fitted to shifts from −1.47 to +2.45 mm/s, so one outside that range may be further off."], "structure": {"cell": {"a": 10.987, "b": 4.291, "c": 7.207, "beta": 88.25}, "sites": [["Au", "2a", 0, 0, 0], ["Au", "4i", 0.2223, 0, 0.7638], ["Ge", "4i", 0.3637, 0, 0.0486], ["Bi", "4i", 0.1383, 0, 0.3881]], "relaxed_in": "r²SCAN+rVV10", "starting_structure": "a calculated one from the Alexandria database"}, "values": {"sites": {"Au1": {"isomer_shift_mm_per_s": null, "quadrupole_splitting_mm_per_s": 2.42, "Vzz_1e21_V_per_m2": 22.1, "asymmetry": 0.46, "Vzz_axis": "at 80° to its shortest bond (to Ge)"}, "Au2": {"isomer_shift_mm_per_s": null, "quadrupole_splitting_mm_per_s": 0.88, "Vzz_1e21_V_per_m2": 8.31, "asymmetry": 0.07, "Vzz_axis": "along a"}}}, "ground_state": {"method": "r²SCAN+rVV10", "program": "dft", "energy_above_hull_meV_per_atom": 123, "magnetic_order": "none"}, "notes_on_the_results": {"notes": ["The parameters are for atoms at rest. Velocities are for the γ ray of 77.3 keV. The splitting has the sign of eQVzz, for the ground level's tabulated quadrupole moment Q of +547 mb (Stone, IAEA, INDC(NDS)-0833, 2021). A site's number counts its element's sites in the structure's order.", "At Au1 the isomer shift comes out as +3.04 mm/s.", "At Au2 the isomer shift comes out as +3.08 mm/s.", "By Löwdin's projections in the DFT code, Au1's d orbitals hold 9.61 electrons, and dxy + dx²−y² − (dxz + dyz)/2 − dz² is −0.11, with z along the axis of Vzz; Au2's d orbitals hold 9.56 electrons, and dxy + dx²−y² − (dxz + dyz)/2 − dz² is −0.04, with z along the axis of Vzz. These counts move charge from anions to cations, so they compare only between sites with like neighbours, and to about 0.03 electron. A positive imbalance makes Vzz more positive, but uneven p orbitals, which aren't counted, often outweigh it.", "The isomer shift is against a source in Pt, from the density at the nucleus by a straight line that is fitted to the measured shifts of 12 sites. It misses those by nearly a fifth of their range, so the shift isn't given as a value."]}, "run_times": {"this_property": ["r²SCAN+rVV10 single point with electric field gradients (7 atoms, 2,520 k-points): 72 s on 16 vCPUs (Intel Xeon).", "r²SCAN+rVV10 single point with electric field gradients on a coarser k-mesh as a check (7 atoms, 1,296 k-points): 1.9 min on 4 vCPUs (Intel Xeon).", "r²SCAN+rVV10 single point (7 atoms, 576 k-points): 36 s on 16 vCPUs (Intel Xeon).", "Together these used 37 vCPU-minutes."]}}